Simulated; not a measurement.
{"guest": "Mn", "face": "TiN(100)", "about": "Mn in place of N, from the face inwards. That bears on whether it gathers at the face of a growing film of TiN, or is buried in it.", "method": "Plane-wave PAW DFT in VASP 6.6.1, with its usual datasets at 450 eV. rev-vdW-DF2 made the structures, from the proposals of the learned potential PET-MAD. RPBE, BEEF-vdW and r²SCAN+rVV10 are single points on those, with all lengths scaled to each one's own lattice. The face is an ideal one, in a small cell with no other defect, and energies are electronic unless they say otherwise. The slab is Ti48N48, 10.6 Å thick with its lowest 32 atoms held, in a cell of 0.72 nm² by 24.1 Å. Its k-mesh is 3×3 for structures and 4×4 shifted for energies, which are extrapolated from a Gaussian smearing of 0.2 eV, and have a dipole correction. The guest's runs have spin, starting with a moment on the guest or from another method's orbitals, and rev-vdW-DF2's nonlocal term has its form for spin. Against rev-vdW-DF2's, lengths are +1.1% in RPBE, +0.6% in BEEF-vdW, +0.0% in r²SCAN+rVV10. The guest is counted from a free Mn atom, in the gas, and the atom that it replaces from NH3 less 3/2 H2, in the gas, which needn't be in equilibrium with this compound.", "search": "One N atom was replaced in each of 3 of its planes. At each site, PET-MAD relaxed 32 starts up to 1.5 Å off the site, and DFT the lowest one or two that stayed within 2.4 Å of it and left the other atoms on theirs. Any structure in which whole planes of the film had slid was set aside, even if lower, since these values are for the unfaulted film. The guest may be lower between the atoms, on top of the face, or where a neighbour has filled the site, none of which is sought here, and nor is any barrier.", "known_errors": ["Our check against measurements, mostly quoted ones, had only lone atoms in pure metals, with no halogen and only two on a lattice site. It added the interstitials' zero-point energies. For the deepest H's energy against the enthalpy of solution in the bulk, in 14 cases (H), rev-vdW-DF2 was off by a mean 0.11 eV (24% of their mean size), and by 21% in the changes between them, which met our mark. The first figure is 42% in RPBE, 52% in BEEF-vdW and 23% in r²SCAN+rVV10. For the face's state against the deepest, beside the enthalpy of segregation, in 15 cases (C, S, Si and H), rev-vdW-DF2 was off by a mean 0.29 eV (23% of their mean size), and by 56% in the changes between them, which missed our mark. The first figure is 25% in RPBE, 25% in BEEF-vdW and 30% in r²SCAN+rVV10. Those on a lattice site were off by 0.70 eV (50%) and 0.75 eV (79%), against measurements that we had marked beforehand as weak.", "In random samples, the differences between a case's states and tops moved by a mean 0.01 eV (1% of their mean size) and at most 0.10 eV, in 174 cases, with two more k-points each way in rev-vdW-DF2. Lone atoms' formation energies then moved by a mean 0.01 eV (1% of their mean size) and at most 0.14 eV, in 171 cases. The Bader charges' grid wasn't tested.", "Our DFT code, a second code with its own datasets, differed on the energies between states and tops by a mean 0.02 eV (1% of their mean size) and at most 0.14 eV, in 122 cases, and in r²SCAN+rVV10 by a mean 0.02 eV (1% of their mean size) and at most 0.15 eV, in 122 cases. It didn't repeat the formation energies.", "On lattice sites, a larger slab moved those differences in rev-vdW-DF2 by a mean 0.11 eV (13% of their mean size) and at most 0.53 eV, in 18 cases, and the formation energies by a mean 0.09 eV (5% of their mean size) and at most 0.59 eV, in 20 cases.", "Between the atoms, a larger slab moved those differences in rev-vdW-DF2 by a mean 0.08 eV (4% of their mean size) and at most 0.37 eV, in 9 cases, and the formation energies by a mean 0.05 eV (4% of their mean size) and at most 0.20 eV, in 9 cases.", "With three times the starts, on the same potential, 1 of 119 states and 1 of 15 tops were new or over 0.05 eV lower."], "sites": [{"site_under_the_outermost_atoms_Å": 0.0, "the_guest_lies": "beside or over the vacancy, rather than in it", "formation_energy_eV": {"rev-vdW-DF2": 0.16, "RPBE": 0.03, "BEEF-vdW": 0.23, "r²SCAN+rVV10": 0.51, "range": "0.48 eV, 206% of their mean size", "signs": "too near zero to tell"}, "energy_over_that_at_4.3_Å_eV": {"rev-vdW-DF2": -2.62, "RPBE": -2.71, "BEEF-vdW": -2.79, "r²SCAN+rVV10": -3.46, "range": "0.84 eV, 29% of their mean size", "signs": "agree"}, "in_rev-vdW-DF2": {"move_off_the_site_Å": 1.3, "height_over_the_clean_face's_outermost_atoms_Å": 1.3, "nearest_neighbours_Å": {"Ti": [2.65, 2.65, 2.65, 2.65]}, "bader_charge_e": -0.56, "largest_move_of_a_film_atom_Å": 0.13, "change_of_the_cell's_moment_μB": 2.9, "it_and_its_neighbours_Å": "Mn 0.00 0.00 1.30; Ti 0.00 2.24 -0.12; Ti 2.24 0.00 -0.12; Ti -2.24 0.00 -0.12; Ti 0.00 -2.24 -0.12"}}, {"site_under_the_outermost_atoms_Å": 2.1, "the_guest_lies": "beside or over the vacancy, rather than in it", "formation_energy_eV": {"rev-vdW-DF2": 1.91, "RPBE": 1.95, "BEEF-vdW": 2.18, "r²SCAN+rVV10": 3.09, "range": "1.18 eV, 52% of their mean size", "signs": "agree"}, "energy_over_that_at_4.3_Å_eV": {"rev-vdW-DF2": -0.87, "RPBE": -0.79, "BEEF-vdW": -0.85, "r²SCAN+rVV10": -0.88, "range": "0.09 eV, 11% of their mean size", "signs": "agree"}, "in_rev-vdW-DF2": {"move_off_the_site_Å": 1.09, "height_over_the_clean_face's_outermost_atoms_Å": -1.19, "nearest_neighbours_Å": {"Ti": [2.02, 2.22, 2.22, 2.62, 2.67, 2.67], "N": [2.07, 2.07]}, "bader_charge_e": -0.45, "largest_move_of_a_film_atom_Å": 0.87, "change_of_the_cell's_moment_μB": 0.1, "it_and_its_neighbours_Å": "Mn 0.00 0.00 -1.19; Ti -0.68 0.68 0.58; N -0.42 -1.66 -0.02; N 1.66 0.42 -0.02; Ti -0.44 -1.89 -2.27; Ti 1.89 0.44 -2.27; Ti 1.72 -1.72 -0.19; Ti -2.47 0.38 -2.13; Ti -0.38 2.47 -2.13"}}, {"site_under_the_outermost_atoms_Å": 4.3, "the_guest_lies": "beside or over the vacancy, rather than in it", "formation_energy_eV": {"rev-vdW-DF2": 2.78, "RPBE": 2.74, "BEEF-vdW": 3.03, "r²SCAN+rVV10": 3.97, "range": "1.23 eV, 39% of their mean size", "signs": "agree"}, "in_rev-vdW-DF2": {"move_off_the_site_Å": 1.03, "height_over_the_clean_face's_outermost_atoms_Å": -4.78, "nearest_neighbours_Å": {"Ti": [2.1, 2.1, 2.1, 2.63, 2.78, 2.79, 2.79], "N": [2.13, 2.17, 2.17]}, "bader_charge_e": -0.44, "largest_move_of_a_film_atom_Å": 0.42, "it_and_its_neighbours_Å": "Mn 0.00 0.00 -4.78; Ti -1.80 0.77 -4.02; Ti 0.77 -1.80 -4.02; Ti 0.79 0.79 -6.56; N -1.45 -1.45 -4.23; N -1.44 0.64 -6.28; N 0.64 -1.44 -6.28; Ti -1.49 -1.49 -6.35; Ti 0.55 0.55 -2.11; Ti 0.57 2.67 -4.21; Ti 2.67 0.57 -4.21"}}], "doubts": ["Some of these results are doubtful; see the notes after them."], "notes_on_the_results": {"doubts": ["1 of DFT's relaxations failed, so a lower state may have been missed.", "The state at 2.1 Å has almost no net moment in rev-vdW-DF2, RPBE, BEEF-vdW and r²SCAN+rVV10, and a second start, from scratch, found no lower state.", "The state at 4.3 Å has almost no net moment in rev-vdW-DF2, RPBE, BEEF-vdW and r²SCAN+rVV10, and a second start, from scratch, found no lower state."]}, "run_times": ["rev-vdW-DF2 single points on a crystal at several volumes in VASP (2 atoms): 486 s on 16 vCPUs (AMD EPYC).", "RPBE single points on a crystal at several volumes in VASP (2 atoms): 38 s on 16 vCPUs (AMD EPYC).", "BEEF-vdW single points on a crystal at several volumes in VASP (2 atoms): 399 s on 16 vCPUs (AMD EPYC).", "r²SCAN+rVV10 single points on a crystal at several volumes in VASP (2 atoms): 128 s on 16 vCPUs (AMD EPYC).", "a search with the learned potential PET-MAD, 4 runs (96 atoms): 50 to 78 s each on 16 vCPUs (AMD EPYC).", "rev-vdW-DF2 relaxation of a slab in VASP, with the learned potential PET-MAD choosing the steps, 7 runs (96 atoms): 2,217 to 34,523 s each on 16 vCPUs (AMD EPYC, Intel Xeon).", "rev-vdW-DF2 single point on a slab in VASP, with Bader's charges by critic2, 5 runs (96 atoms): 1,274 to 10,785 s each on 16 vCPUs (AMD EPYC, Intel Xeon).", "RPBE, BEEF-vdW and r²SCAN+rVV10 single points on a slab in VASP, 4 runs (96 atoms): 6,830 to 26,413 s each on 16 vCPUs (AMD EPYC).", "rev-vdW-DF2 test for spin in VASP (96 atoms): 16,120 s on 16 vCPUs (AMD EPYC).", "rev-vdW-DF2 single point on a slab in VASP, as a second start for a guest's moment, 2 runs (96 atoms): 2,209 to 4,579 s each on 32 vCPUs (Intel Xeon).", "RPBE single point on a slab in VASP, as a second start for a guest's moment, 2 runs (96 atoms): 2,734 to 3,559 s each on 32 vCPUs (AMD EPYC, Intel Xeon).", "BEEF-vdW single point on a slab in VASP, as a second start for a guest's moment, 2 runs (96 atoms): 2,719 to 3,913 s each on 32 vCPUs (AMD EPYC, Intel Xeon).", "r²SCAN+rVV10 single point on a slab in VASP, as a second start for a guest's moment, 2 runs (96 atoms): 4,727 to 10,948 s each on 32 vCPUs (AMD EPYC).", "rev-vdW-DF2 relaxation of a molecule, and its single points in four functionals, in VASP, 3 runs (1 to 4 atoms): 132 to 882 s each on 16 vCPUs (AMD EPYC, Intel Xeon)."]}